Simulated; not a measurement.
{"formula": "SrCu5Al7", "space_group": "Imm2", "property": "plasma frequency and Fermi velocity", "method": {"name": "r²SCAN", "program": "The DFT code and BoltzTraP2 26.3.1", "known_error": "In our tests on 28 metals, its plasma frequencies missed the measured ones by 13% in the median and were mostly too high, most of all in the magnets Fe and FeSn, at 1.7 and 2.6 times the measured."}, "notes": ["BoltzTraP2 interpolated the bands from 439 irreducible k-points. The sums over the Fermi surface are at 300 K, without spin–orbit coupling. The plasma frequency is Drude's, unscreened. All electrons are taken to have one mean free path λ, which isn't calculated. Correlations that make electrons heavier are left out."], "values": {"plasma_frequency_eV": 5.05, "rms_fermi_velocity_1e5_m_per_s": 7.94, "resistivity_times_mean_free_path_1e-16_ohm_m2": 15.9, "lowest_plasma_frequency_eV": 4.67, "highest_plasma_frequency_eV": 5.66, "resistivity_times_mean_free_path_along_best_axis_1e-16_ohm_m2": 13.0, "resistivity_times_mean_free_path_along_worst_axis_1e-16_ohm_m2": 18.4}, "structure": {"cell": {"a": 5.106, "b": 8.818, "c": 8.751}, "sites": [["Sr", "2a", 0, 0, 0], ["Cu", "2b", 0, 0.5, 0.2714], ["Cu", "8e", 0.2487, 0.2519, 0.7516], ["Al", "2a", 0, 0, 0.3533], ["Al", "2a", 0, 0, 0.6538], ["Al", "2b", 0, 0.5, 0.7334], ["Al", "4d", 0, 0.282, 0.4967], ["Al", "4d", 0, 0.3509, 0.0119]], "relaxed_in": "r²SCAN", "starting_structure": "a calculated one from the Alexandria database"}, "ground_state": {"method": "r²SCAN", "program": "dft", "energy_above_hull_meV_per_atom": 46, "magnetic_order": "none"}, "notes_on_the_results": {"notes": ["The plasma frequency is 5.66 eV along a, 4.77 along b and 4.67 along c, with a root mean square of 5.05. On their own k-mesh, these sums have 0.23 states per eV and atom at the Fermi level.", "The resistivity times λ is 13.0 × 10⁻¹⁶ Ω m² along a, 17.4 along b and 18.4 along c, with a harmonic mean of 15.9."]}, "run_times": {"this_property": ["r²SCAN single point with band energies, 5 runs (13 atoms, 256 k-points): from 13 s (bands at 71 k-points) to 38 s (bands at 320 k-points) on 16 vCPUs (AMD EPYC), summing to 2.1 min.", "BoltzTraP2, band interpolation and Boltzmann transport, 3 runs (13 atoms): from 8 s (4 bands, 71 irreducible k-points) to 11 s (5 bands, 439 irreducible k-points) on 4 vCPUs (AMD EPYC), summing to 27 s.", "Together these used 35 vCPU-minutes."]}}